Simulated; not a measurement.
{"formula": "BaSn2S5", "space_group": "Pccn", "property": "infrared spectrum", "method": {"name": "r²SCAN+rVV10, from the harmonic vibrations at Γ and the Born charges, with the response to a field in r²SCAN", "program": "dft", "known_error": "In our tests of r²SCAN on 200 measured infrared and Raman lines of 41 crystals, half of the frequencies were within 1.6% and nine in ten within 7%, soft ones worst, but no intensity was compared with a measurement."}, "notes": ["By symmetry, the optical modes are 11Ag + 11B1g + 13B2g + 13B3g, seen in Raman spectra alone; 10B1u + 12B2u + 12B3u, seen in infrared spectra alone; and 11Au, seen in neither.", "Only a few kinds of bond are examined in naming a mode's motion, so it may also stretch others.", "The lines are at their harmonic, transverse frequencies. Stability away from Γ wasn't calculated. Intensities are areas, averaged over directions and for a mole of the formula as it's written. A relative one has the largest as 100, and is null where symmetry forbids the line. Brackets give the direction of the field that is absorbed. Only the main shares of the kinetic energy are given.", "The values leave out spin–orbit coupling.", "The remaining notes are on the crystal's structure and ground state.", "The gap in r²SCAN+rVV10 is typically 20 to 30% too narrow, by our tests."], "caution": "Some of these results are doubtful; see the notes after them.", "values": {"infrared_active_lines": 34, "strongest_line_cm-1": 241, "its_intensity_km_per_mol": 423, "total_intensity_km_per_mol": 2850, "highest_polar_longitudinal_frequency_cm-1": 358, "lines": [{"frequency_cm-1": 28, "symmetry": "B2u (∥ b)", "relative_intensity": 0, "raman_active": false, "kinetic_energy": "Sn 52%, S 31%, Ba 17%"}, {"frequency_cm-1": 47, "symmetry": "B3u (∥ a)", "relative_intensity": 0, "raman_active": false, "kinetic_energy": "Sn 51%, Ba 28%, S 21%"}, {"frequency_cm-1": 51, "symmetry": "Au", "relative_intensity": null, "raman_active": false, "kinetic_energy": "Sn 67%, S 28%"}, {"frequency_cm-1": 53, "symmetry": "B3u (∥ a)", "relative_intensity": 0, "raman_active": false, "kinetic_energy": "Sn 56%, S 26%, Ba 18%"}, {"frequency_cm-1": 53, "symmetry": "B2g", "relative_intensity": null, "raman_active": true, "kinetic_energy": "Ba 88%"}, {"frequency_cm-1": 57, "symmetry": "B1u (∥ c)", "relative_intensity": 0, "raman_active": false, "kinetic_energy": "Sn 70%, S 29%"}, {"frequency_cm-1": 59, "symmetry": "B3g", "relative_intensity": null, "raman_active": true, "kinetic_energy": "Ba 95%"}, {"frequency_cm-1": 64, "symmetry": "Ag", "relative_intensity": null, "raman_active": true, "kinetic_energy": "Ba 84%"}, {"frequency_cm-1": 64, "symmetry": "Au", "relative_intensity": null, "raman_active": false, "kinetic_energy": "Sn 51%, Ba 29%, S 20%"}, {"frequency_cm-1": 65, "symmetry": "B2u (∥ b)", "relative_intensity": 1, "raman_active": false, "kinetic_energy": "Ba 64%, Sn 22%"}, {"frequency_cm-1": 68, "symmetry": "B2u (∥ b)", "relative_intensity": 1, "raman_active": false, "kinetic_energy": "Sn 63%, S 28%"}, {"frequency_cm-1": 70, "symmetry": "B2g", "relative_intensity": null, "raman_active": true, "kinetic_energy": "Ba 86%"}, {"frequency_cm-1": 72, "symmetry": "B3u (∥ a)", "relative_intensity": 2, "raman_active": false, "kinetic_energy": "Ba 53%, Sn 29%, S 18%"}, {"frequency_cm-1": 73, "symmetry": "B1g", "relative_intensity": null, "raman_active": true, "kinetic_energy": "Sn 69%, S 18%"}, {"frequency_cm-1": 74, "symmetry": "Au", "relative_intensity": null, "raman_active": false, "kinetic_energy": "Sn 48%, Ba 28%, S 24%"}, {"frequency_cm-1": 76, "symmetry": "B3g", "relative_intensity": null, "raman_active": true, "kinetic_energy": "Sn 78%"}, {"frequency_cm-1": 78, "symmetry": "B2g", "relative_intensity": null, "raman_active": true, "kinetic_energy": "Sn 84%"}, {"frequency_cm-1": 82, "symmetry": "B3g", "relative_intensity": null, "raman_active": true, "kinetic_energy": "Ba 73%, Sn 19%"}, {"frequency_cm-1": 82, "symmetry": "Ag", "relative_intensity": null, "raman_active": true, "kinetic_energy": "Sn 84%, S 15%"}, {"frequency_cm-1": 88, "symmetry": "B1u (∥ c)", "relative_intensity": 11, "raman_active": false, "kinetic_energy": "Ba 63%, Sn 23%"}, {"frequency_cm-1": 88, "symmetry": "B2u (∥ b)", "relative_intensity": 5, "raman_active": false, "kinetic_energy": "Ba 71%, Sn 18%"}, {"frequency_cm-1": 92, "symmetry": "B1g", "relative_intensity": null, "raman_active": true, "kinetic_energy": "Ba 72%, Sn 20%"}, {"frequency_cm-1": 94, "symmetry": "B3u (∥ a)", "relative_intensity": 2, "raman_active": false, "kinetic_energy": "Ba 66%, Sn 24%"}, {"frequency_cm-1": 97, "symmetry": "B1u (∥ c)", "relative_intensity": 0, "raman_active": false, "kinetic_energy": "Sn 65%, S 29%"}, {"frequency_cm-1": 107, "symmetry": "B3g", "relative_intensity": null, "raman_active": true, "kinetic_energy": "S 85%"}, {"frequency_cm-1": 107, "symmetry": "Au", "relative_intensity": null, "raman_active": false, "kinetic_energy": "Sn 39%, Ba 37%, S 24%"}, {"frequency_cm-1": 108, "symmetry": "B2g", "relative_intensity": null, "raman_active": true, "kinetic_energy": "S 82%, Sn 15%"}, {"frequency_cm-1": 113, "symmetry": "B2g", "relative_intensity": null, "raman_active": true, "kinetic_energy": "Sn 67%, S 32%"}, {"frequency_cm-1": 116, "symmetry": "B3g", "relative_intensity": null, "raman_active": true, "kinetic_energy": "Sn 57%, S 31%"}, {"frequency_cm-1": 122, "symmetry": "B1g", "relative_intensity": null, "raman_active": true, "kinetic_energy": "S 52%, Sn 38%"}, {"frequency_cm-1": 126, "symmetry": "Ag", "relative_intensity": null, "raman_active": true, "kinetic_energy": "Sn 71%, S 28%"}, {"frequency_cm-1": 128, "symmetry": "B3u (∥ a)", "relative_intensity": 1, "raman_active": false, "kinetic_energy": "S 94%"}, {"frequency_cm-1": 137, "symmetry": "B2u (∥ b)", "relative_intensity": 0, "raman_active": false, "kinetic_energy": "S 89%"}, {"frequency_cm-1": 142, "symmetry": "Ag", "relative_intensity": null, "raman_active": true, "kinetic_energy": "S 82%"}, {"frequency_cm-1": 143, "symmetry": "B1g", "relative_intensity": null, "raman_active": true, "kinetic_energy": "S 64%, Sn 36%"}, {"frequency_cm-1": 147, "symmetry": "B3g", "relative_intensity": null, "raman_active": true, "kinetic_energy": "S 77%, Sn 20%"}, {"frequency_cm-1": 152, "symmetry": "Au", "relative_intensity": null, "raman_active": false, "kinetic_energy": "S 93%"}, {"frequency_cm-1": 154, "symmetry": "B2g", "relative_intensity": null, "raman_active": true, "kinetic_energy": "S 79%, Sn 15%"}, {"frequency_cm-1": 161, "symmetry": "B1u (∥ c)", "relative_intensity": 10, "raman_active": false, "kinetic_energy": "S 88%"}, {"frequency_cm-1": 161, "symmetry": "Ag", "relative_intensity": null, "raman_active": true, "kinetic_energy": "S 76%, Sn 23%"}, {"frequency_cm-1": 163, "symmetry": "B3g", "relative_intensity": null, "raman_active": true, "kinetic_energy": "Sn 56%, S 41%"}, {"frequency_cm-1": 165, "symmetry": "Ag", "relative_intensity": null, "raman_active": true, "kinetic_energy": "Sn 67%, S 32%"}, {"frequency_cm-1": 168, "symmetry": "B1g", "relative_intensity": null, "raman_active": true, "kinetic_energy": "S 87%"}, {"frequency_cm-1": 170, "symmetry": "B1g", "relative_intensity": null, "raman_active": true, "kinetic_energy": "Sn 74%, S 23%"}, {"frequency_cm-1": 171, "symmetry": "B2g", "relative_intensity": null, "raman_active": true, "kinetic_energy": "Sn 48%, S 44%"}, {"frequency_cm-1": 173, "symmetry": "B2u (∥ b)", "relative_intensity": 48, "raman_active": false, "kinetic_energy": "S 82%, Sn 16%"}, {"frequency_cm-1": 175, "symmetry": "B2u (∥ b)", "relative_intensity": 23, "raman_active": false, "kinetic_energy": "S 81%, Sn 16%"}, {"frequency_cm-1": 176, "symmetry": "B3u (∥ a)", "relative_intensity": 99, "raman_active": false, "kinetic_energy": "S 84%"}, {"frequency_cm-1": 179, "symmetry": "B3u (∥ a)", "relative_intensity": 50, "raman_active": false, "kinetic_energy": "S 85%"}, {"frequency_cm-1": 180, "symmetry": "B2g", "relative_intensity": null, "raman_active": true, "kinetic_energy": "S 76%, Sn 23%"}, {"frequency_cm-1": 185, "symmetry": "B3g", "relative_intensity": null, "raman_active": true, "kinetic_energy": "S 84%"}, {"frequency_cm-1": 191, "symmetry": "B1u (∥ c)", "relative_intensity": 19, "raman_active": false, "kinetic_energy": "S 93%"}, {"frequency_cm-1": 194, "symmetry": "Au", "relative_intensity": null, "raman_active": false, "kinetic_energy": "S 94%"}, {"frequency_cm-1": 201, "symmetry": "B2g", "relative_intensity": null, "raman_active": true, "kinetic_energy": "S 97%", "motion": "stretches Sn–S"}, {"frequency_cm-1": 217, "symmetry": "Ag", "relative_intensity": null, "raman_active": true, "kinetic_energy": "S 100%", "motion": "stretches Sn–S"}, {"frequency_cm-1": 219, "symmetry": "B3g", "relative_intensity": null, "raman_active": true, "kinetic_energy": "S 97%", "motion": "stretches Sn–S"}, {"frequency_cm-1": 227, "symmetry": "B2u (∥ b)", "relative_intensity": 17, "raman_active": false, "kinetic_energy": "S 94%", "motion": "stretches Sn–S"}, {"frequency_cm-1": 231, "symmetry": "B1g", "relative_intensity": null, "raman_active": true, "kinetic_energy": "S 100%", "motion": "stretches Sn–S"}, {"frequency_cm-1": 231, "symmetry": "B1u (∥ c)", "relative_intensity": 26, "raman_active": false, "kinetic_energy": "S 79%, Sn 21%", "motion": "stretches Sn–S"}, {"frequency_cm-1": 235, "symmetry": "Au", "relative_intensity": null, "raman_active": false, "kinetic_energy": "S 87%", "motion": "stretches Sn–S"}, {"frequency_cm-1": 241, "symmetry": "B3u (∥ a)", "relative_intensity": 100, "raman_active": false, "kinetic_energy": "S 88%", "motion": "stretches Sn–S"}, {"frequency_cm-1": 257, "symmetry": "Au", "relative_intensity": null, "raman_active": false, "kinetic_energy": "S 89%", "motion": "stretches Sn–S"}, {"frequency_cm-1": 266, "symmetry": "B1u (∥ c)", "relative_intensity": 0, "raman_active": false, "kinetic_energy": "S 95%", "motion": "stretches Sn–S"}, {"frequency_cm-1": 266, "symmetry": "B3u (∥ a)", "relative_intensity": 42, "raman_active": false, "kinetic_energy": "S 92%", "motion": "stretches Sn–S"}, {"frequency_cm-1": 267, "symmetry": "B2u (∥ b)", "relative_intensity": 2, "raman_active": false, "kinetic_energy": "S 88%", "motion": "stretches Sn–S"}, {"frequency_cm-1": 269, "symmetry": "B1g", "relative_intensity": null, "raman_active": true, "kinetic_energy": "S 82%, Sn 17%", "motion": "stretches Sn–S"}, {"frequency_cm-1": 274, "symmetry": "Ag", "relative_intensity": null, "raman_active": true, "kinetic_energy": "S 83%, Sn 17%", "motion": "stretches Sn–S"}, {"frequency_cm-1": 294, "symmetry": "B3g", "relative_intensity": null, "raman_active": true, "kinetic_energy": "S 93%", "motion": "stretches Sn–S"}, {"frequency_cm-1": 300, "symmetry": "B2g", "relative_intensity": null, "raman_active": true, "kinetic_energy": "S 92%", "motion": "stretches Sn–S"}, {"frequency_cm-1": 300, "symmetry": "Au", "relative_intensity": null, "raman_active": false, "kinetic_energy": "S 90%", "motion": "stretches Sn–S"}, {"frequency_cm-1": 301, "symmetry": "B3u (∥ a)", "relative_intensity": 11, "raman_active": false, "kinetic_energy": "S 84%, Sn 16%", "motion": "stretches Sn–S"}, {"frequency_cm-1": 305, "symmetry": "B1u (∥ c)", "relative_intensity": 0, "raman_active": false, "kinetic_energy": "S 92%", "motion": "stretches Sn–S"}, {"frequency_cm-1": 307, "symmetry": "Ag", "relative_intensity": null, "raman_active": true, "kinetic_energy": "S 88%", "motion": "stretches Sn–S"}, {"frequency_cm-1": 307, "symmetry": "B2u (∥ b)", "relative_intensity": 93, "raman_active": false, "kinetic_energy": "S 84%, Sn 16%", "motion": "stretches Sn–S"}, {"frequency_cm-1": 310, "symmetry": "B1g", "relative_intensity": null, "raman_active": true, "kinetic_energy": "S 88%", "motion": "stretches Sn–S"}, {"frequency_cm-1": 314, "symmetry": "B2g", "relative_intensity": null, "raman_active": true, "kinetic_energy": "S 90%", "motion": "stretches Sn–S"}, {"frequency_cm-1": 314, "symmetry": "B2u (∥ b)", "relative_intensity": 22, "raman_active": false, "kinetic_energy": "S 81%, Sn 19%", "motion": "stretches Sn–S"}, {"frequency_cm-1": 315, "symmetry": "B3g", "relative_intensity": null, "raman_active": true, "kinetic_energy": "S 90%", "motion": "stretches Sn–S"}, {"frequency_cm-1": 316, "symmetry": "B3u (∥ a)", "relative_intensity": 5, "raman_active": false, "kinetic_energy": "S 88%", "motion": "stretches Sn–S"}, {"frequency_cm-1": 318, "symmetry": "B2u (∥ b)", "relative_intensity": 0, "raman_active": false, "kinetic_energy": "S 89%", "motion": "stretches Sn–S"}, {"frequency_cm-1": 324, "symmetry": "Au", "relative_intensity": null, "raman_active": false, "kinetic_energy": "S 79%, Sn 21%", "motion": "stretches Sn–S"}, {"frequency_cm-1": 329, "symmetry": "B3u (∥ a)", "relative_intensity": 6, "raman_active": false, "kinetic_energy": "S 79%, Sn 21%", "motion": "stretches Sn–S"}, {"frequency_cm-1": 331, "symmetry": "B1u (∥ c)", "relative_intensity": 25, "raman_active": false, "kinetic_energy": "S 79%, Sn 21%", "motion": "stretches Sn–S"}, {"frequency_cm-1": 334, "symmetry": "B1u (∥ c)", "relative_intensity": 52, "raman_active": false, "kinetic_energy": "S 72%, Sn 28%", "motion": "stretches Sn–S"}, {"frequency_cm-1": 336, "symmetry": "Ag", "relative_intensity": null, "raman_active": true, "kinetic_energy": "S 89%", "motion": "stretches Sn–S"}, {"frequency_cm-1": 337, "symmetry": "B2g", "relative_intensity": null, "raman_active": true, "kinetic_energy": "S 87%", "motion": "stretches Sn–S"}, {"frequency_cm-1": 338, "symmetry": "B1g", "relative_intensity": null, "raman_active": true, "kinetic_energy": "S 86%", "motion": "stretches Sn–S"}, {"frequency_cm-1": 343, "symmetry": "B3g", "relative_intensity": null, "raman_active": true, "kinetic_energy": "S 86%", "motion": "stretches Sn–S"}, {"frequency_cm-1": 347, "symmetry": "B2g", "relative_intensity": null, "raman_active": true, "kinetic_energy": "S 90%", "motion": "stretches Sn–S"}, {"frequency_cm-1": 347, "symmetry": "B3g", "relative_intensity": null, "raman_active": true, "kinetic_energy": "S 91%", "motion": "stretches Sn–S"}, {"frequency_cm-1": 355, "symmetry": "Ag", "relative_intensity": null, "raman_active": true, "kinetic_energy": "S 92%", "motion": "stretches Sn–S"}, {"frequency_cm-1": 355, "symmetry": "Au", "relative_intensity": null, "raman_active": false, "kinetic_energy": "S 73%, Sn 27%", "motion": "stretches Sn–S"}, {"frequency_cm-1": 355, "symmetry": "B1g", "relative_intensity": null, "raman_active": true, "kinetic_energy": "S 92%", "motion": "stretches Sn–S"}]}, "structure": {"cell": {"a": 6.673, "b": 10.693, "c": 11.352}, "sites": [["Ba", "4c", 0.25, 0.25, 0.1979], ["Sn", "8e", 0.2463, 0.5597, 0.4716], ["S", "4d", 0.25, 0.75, 0.3438], ["S", "8e", 0.0499, 0.5287, 0.6505], ["S", "8e", 0.0708, 0.1357, 0.4364]], "relaxed_in": "r²SCAN+rVV10", "starting_structure": "a measured one from the Crystallography Open Database"}, "ground_state": {"method": "r²SCAN+rVV10", "program": "dft", "energy_above_hull_meV_per_atom": 6, "magnetic_order": "none"}, "notes_on_the_results": {"notes": ["The second strongest line, at 176 cm⁻¹, is 99% as strong as the strongest, so a small error could make them change places.", "The Born charges, as means over directions and each element's atoms, are 2.84 for Ba, 3.61 for Sn and −2.01 for S. A line's dipole needn't follow from the mean Born charges, since their principal values run from 2.44 to 4.76 for Sn and from −2.96 to −1.11 for S."]}, "run_times": {"this_property": ["r²SCAN+rVV10 finite-difference Γ-point phonons with their ground state (32 atoms, 24 k-points): 7.5 min on 16 vCPUs (AMD EPYC).", "r²SCAN DFPT permittivity and Born charges with their ground state (32 atoms, 24 k-points, further k-points of its own for the field's response): 65 s on 16 vCPUs (AMD EPYC).", "Together these used 2.3 vCPU-hours."]}}